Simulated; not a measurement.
{"formula": "Na8Bi2Se", "space_group": "Immm", "property": "band gap", "method": {"name": "HSE06, without phonons or spin–orbit coupling, but for the values that name the coupling", "program": "dft", "known_error": "In our tests on 27 semiconductors to which it gave under 1 eV, HSE06 missed the measured gap by 0.2 eV on average."}, "notes": ["The change that spin–orbit coupling makes to the gap is from HSE06 made self-consistent with it.", "In our tests on 16 gaps under 4 eV, HSE06 with the coupling was 0.2 eV narrower than measured on average, and it can be 1 eV narrower in an ionic crystal.", "Coordinates of k are in the reciprocal axes of the conventional cell."], "caution": "Some of these results are doubtful; see the notes after them.", "structure": {"cell": {"a": 5.337, "b": 6.979, "c": 16.182}, "sites": [["Na", "4g", 0, 0.2559, 0], ["Na", "4i", 0, 0, 0.2007], ["Na", "8l", 0, 0.2453, 0.3611], ["Bi", "4j", 0.5, 0, 0.3251], ["Se", "2b", 0, 0.5, 0.5]], "relaxed_in": "r²SCAN+rVV10", "starting_structure": "a calculated one from the Alexandria database"}, "values": {"band_gap_eV": 0.3, "gap_type": "indirect", "valence_top_at": "zone-boundary point k = (0, 0, 1)", "conduction_bottom_at": "Γ", "least_direct_gap_eV": 0.35, "least_direct_gap_at": "Γ", "band_gap_with_spin_orbit_eV": 0.0}, "ground_state": {"method": "r²SCAN+rVV10", "program": "dft", "energy_above_hull_meV_per_atom": 31, "band_gap_eV": 0.28, "band_gap_with_spin_orbit_eV": 0.0, "magnetic_order": "none"}, "notes_on_the_results": {"notes": ["With the coupling, any gap is under 0.05 eV."]}, "run_times": {"this_property": ["HSE06 single point with band energies, 10 runs (11 atoms): from 12 s (16 k-points, bands at 2 k-points) to 44 s (16 k-points, bands at 4 k-points) on 16 vCPUs, summing to 4.0 min.", "HSE06+SOC single point (11 atoms, 32 k-points): 3.6 min on 16 vCPUs (AMD EPYC).", "Together these used 2.0 vCPU-hours."]}}